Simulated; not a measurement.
{"formula": "Zr2TiZn2", "space_group": "Cmmm", "property": "electric field gradients and quadrupole couplings", "method": {"name": "r²SCAN", "program": "dft", "known_error": "In our tests on 74 crystals, none a known magnet or with a U, 83 quadrupole couplings lay typically 10% from the measured ones, but small ones can be far off, and in four salts with nearly degenerate d orbitals Fe's Mössbauer splittings were mostly 1.6 to 3 times too large."}, "notes": ["The gradients are for atoms at rest. Vzz is the tensor's principal value of largest size. A coupling is the size of eQVzz/h, for the isotope's tabulated quadrupole moment Q (Stone, IAEA, INDC(NDS)-0833, 2021).", "The gradients are those of the magnetic state, whose order, uneven filling of the orbitals or slight distortion can give a site a gradient or an asymmetry that the structure's symmetry forbids. Where it makes a site's atoms differ, the largest is given. An NQR line leaves out the hyperfine field of that order, which would split it.", "The remaining notes are on the crystal's structure and ground state.", "r²SCAN can give a metal moments that are too large, or that the real one lacks, and can choose the wrong order."], "caution": "Some of these results are doubtful; see the notes after them.", "structure": {"cell": {"a": 4.123, "b": 13.994, "c": 3.261}, "sites": [["Zr", "4i", 0, 0.1174, 0], ["Ti", "2c", 0.5, 0, 0.5], ["Zn", "4j", 0, 0.2998, 0.5]], "relaxed_in": "r²SCAN", "starting_structure": "a calculated one from the Alexandria database"}, "values": {"sites": {"Zr": {"Vzz_1e21_V_per_m2": -6.26, "asymmetry": 0.38, "isotope": "91Zr", "quadrupole_coupling_size_MHz": 26.6, "highest_NQR_line_MHz": 7.77}, "Ti": {"Vzz_1e21_V_per_m2": 1.49, "asymmetry": 0.39, "isotope": "49Ti", "quadrupole_coupling_size_MHz": 8.87, "highest_NQR_line_MHz": 1.87}, "Zn": {"Vzz_1e21_V_per_m2": 6.96, "asymmetry": 0.05, "Vzz_axis": "along c", "isotope": "67Zn", "quadrupole_coupling_size_MHz": 20.5, "highest_NQR_line_MHz": 6.16}}}, "ground_state": {"method": "r²SCAN", "program": "dft", "energy_above_hull_meV_per_atom": 80, "magnetic_order": "antiferromagnetic"}, "notes_on_the_results": {"notes": ["At Zr and Ti, a coarser mesh of k-points may change the gradient by up to a quarter, or by 0.04 × 10²¹ V/m² where it is small."]}, "run_times": {"this_property": ["r²SCAN single point with electric field gradients, 2 runs (10 atoms, spin-polarised): 92 s (1,008 k-points) and 1.8 min (2,304 k-points) on 16 vCPUs."]}}